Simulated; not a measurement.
{"material": "amorphous MgSiO₃ on Si", "family": "amorphous insulators on silicon, germanium and other cubic channels", "design": {"channel": "Si", "host": "Mg", "guest": "Si", "share": 0.5, "nitrogen": 0}, "what": "one cell of amorphous MgSiO₃", "formula": "Mg24O72Si24", "method": "Quenched from the melt with the learned potential PET-MAD, which also gave the vibrations, and relaxed with its cell in r²SCAN (our DFT code). The gap with vibrations is from one snapshot, so its difference from the gap at rest is noisy. A gap is at Γ. It passes over one filled level for every 20 anions, and up to as many empty ones that are spread over fewer than ten atoms. The optical permittivity is from r²SCAN in VASP.", "check_against_measurements": {"summary": "This method failed its check, against internal photoemission from one group on 12 channels and photoemission from seven groups on silicon. Between channels, a change in the insulator's conduction edge over the channel's valence edge was 0.68 eV off (root mean square), where 0.5 was allowed and predicting no change gives 0.70. A change of insulator was 0.69 eV off for electrons, against 0.64, and 0.87 for holes, against 0.92. Without silica, both were about twice as far off as predicting no change. Against internal photoemission, the conduction edges of insulators other than silica lay 0.5 eV too low on silicon, on average, and 0.5 eV too high on germanium. Barriers for holes were 0.7 eV too high on average, and Al₂O₃'s and HfO₂'s on silicon 0.9 to 2.3 eV too high. Nine of the alloy channels weren't compared, SiGe among them. The channel's gap, which the barrier for electrons subtracts, is unchecked, as are the density, the permittivity and the bonds.", "properties": {}}, "caveats": ["By our own rule, a cell is partly crystallised if its cations' strongest Bragg peak is over half a perfect crystal's. Glassy ones have 0.15 to 0.4 of it, and some lie between.", "The hybrid's gaps of these glasses can miss those of real films by about 2 eV either way. Silica's is 9.9 eV against a measured 8.9 (Afanas'ev and Stesmans, 2000)."], "quench_ps": 14.4, "partly_crystallised": false, "density_g_cm3": 2.647, "optical_permittivity_zz": 2.421, "gap_ev": {"r2scan": 4.739, "hse06": 5.852, "dielectric_dependent_pbe0": 8.247, "dielectric_dependent_pbe0_with_vibrations": 7.995}, "cations": {"Mg": {"anions_around": 4.625, "median_bond_angstrom": 2.018}, "Si": {"anions_around": 4.0, "median_bond_angstrom": 1.628}}, "largest_force_left_ev_angstrom": 0.019, "structure_from_learned_potential": {"lattice_angstrom": [[11.466, 0.0, 0.0], [0.0, 11.466, 0.0], [0.0, 0.0, 11.466]], "sites_fractional": [["O", 0.5264, 0.0124, 0.5556], ["Mg", 0.0626, 0.7851, 0.6569], ["O", 0.4862, 0.0022, 0.9637], ["O", 0.9605, 0.5066, 0.9551], ["Mg", 0.0434, 0.6841, 0.3364], ["O", 0.3503, 0.3113, 0.9248], ["Mg", 0.6895, 0.4648, 0.0623], ["Si", 0.4028, 0.5225, 0.395], ["O", 0.4452, 0.2274, 0.4958], ["Mg", 0.1675, 0.1059, 0.6815], ["O", 0.7457, 0.8702, 0.2825], ["O", 0.1207, 0.946, 0.5941], ["O", 0.3057, 0.8482, 0.4786], ["Si", 0.2287, 0.6551, 0.1381], ["O", 0.5591, 0.7913, 0.3968], ["O", 0.341, 0.4218, 0.6731], ["O", 0.9037, 0.726, 0.9272], ["O", 0.6587, 0.1095, 0.0951], ["Si", 0.1801, 0.8237, 0.9376], ["Si", 0.5981, 0.7863, 0.7261], ["O", 0.1546, 0.3753, 0.7975], ["O", 0.0062, 0.1522, 0.6867], ["O", 0.9575, 0.8301, 0.3077], ["O", 0.4939, 0.8711, 0.7786], ["O", 0.0758, 0.0699, 0.185], ["Mg", 0.6147, 0.6291, 0.4605], ["Si", 0.6034, 0.8461, 0.2779], ["O", 0.1377, 0.4874, 0.5853], ["Mg", 0.6179, 0.0562, 0.7128], ["Mg", 0.0071, 0.2452, 0.5424], ["O", 0.6321, 0.3472, 0.6842], ["Si", 0.4408, 0.8702, 0.9143], ["O", 0.8085, 0.0548, 0.6902], ["Mg", 0.771, 0.3551, 0.5869], ["Si", 0.8133, 0.1586, 0.367], ["O", 0.6797, 0.1194, 0.3369], ["O", 0.017, 0.3786, 0.1978], ["Mg", 0.462, 0.4408, 0.9433], ["O", 0.8521, 0.2516, 0.8262], ["Si", 0.8567, 0.9035, 0.371], ["O", 0.7721, 0.4983, 0.7865], ["O", 0.5096, 0.5676, 0.3069], ["O", 0.0562, 0.2073, 0.389], ["Si", 0.8155, 0.918, 0.6431], ["O", 0.6292, 0.3727, 0.9229], ["Si", 0.2144, 0.2795, 0.8897], ["O", 0.6791, 0.7173, 0.8128], ["Mg", 0.8402, 0.6668, 0.7751], ["O", 0.4817, 0.5078, 0.5124], ["Mg", 0.4048, 0.1464, 0.8725], ["Si", 0.5922, 0.104, 0.2262], ["O", 0.3339, 0.4124, 0.3464], ["O", 0.3673, 0.6726, 0.1652], ["O", 0.7686, 0.6521, 0.3565], ["O", 0.2387, 0.2151, 0.2626], ["Si", 0.2179, 0.9619, 0.4961], ["Mg", 0.9608, 0.8794, 0.8869], ["O", 0.3028, 0.8918, 0.9126], ["O", 0.6999, 0.9006, 0.9968], ["O", 0.1632, 0.741, 0.2283], ["O", 0.2957, 0.6874, 0.6386], ["O", 0.9663, 0.6249, 0.6651], ["Mg", 0.8084, 0.7155, 0.2075], ["Si", 0.2528, 0.7117, 0.51], ["O", 0.8573, 0.2191, 0.2492], ["O", 0.4625, 0.1518, 0.7126], ["O", 0.8871, 0.0382, 0.3707], ["Si", 0.906, 0.6214, 0.0203], ["Si", 0.1313, 0.1315, 0.3009], ["O", 0.7625, 0.6172, 0.0558], ["Mg", 0.7386, 0.2392, 0.9587], ["Mg", 0.4217, 0.5809, 0.6689], ["Mg", 0.4755, 0.855, 0.5245], ["O", 0.5446, 0.7147, 0.6171], ["O", 0.9005, 0.8423, 0.7217], ["O", 0.5955, 0.7366, 0.1808], ["O", 0.4881, 0.7579, 0.9746], ["O", 0.949, 0.0525, 0.8903], ["O", 0.1215, 0.2727, 0.9953], ["O", 0.4948, 0.1988, 0.2237], ["Mg", 0.387, 0.2493, 0.3351], ["Si", 0.4337, 0.1144, 0.5775], ["O", 0.81, 0.3475, 0.0772], ["Mg", 0.4801, 0.3539, 0.6037], ["Si", 0.6436, 0.4389, 0.793], ["O", 0.9377, 0.3981, 0.6257], ["O", 0.5238, 0.5167, 0.7965], ["O", 0.1974, 0.5166, 0.1445], ["Si", 0.9054, 0.1288, 0.7784], ["O", 0.8275, 0.2321, 0.4851], ["O", 0.1805, 0.263, 0.5996], ["O", 0.1098, 0.813, 0.8187], ["O", 0.6785, 0.8907, 0.6697], ["O", 0.9586, 0.5409, 0.4388], ["O", 0.3114, 0.6287, 0.4115], ["O", 0.7332, 0.493, 0.4985], ["O", 0.5447, 0.9663, 0.2347], ["Mg", 0.0902, 0.8967, 0.2013], ["Mg", 0.1811, 0.3788, 0.2643], ["Mg", 0.9234, 0.4095, 0.8102], ["Si", 0.9997, 0.5196, 0.5804], ["O", 0.9563, 0.6479, 0.1494], ["O", 0.8116, 0.4418, 0.2818], ["O", 0.1805, 0.0065, 0.3671], ["O", 0.2059, 0.7006, 0.004], ["O", 0.2303, 0.1455, 0.8401], ["O", 0.6605, 0.1041, 0.8754], ["O", 0.3018, 0.0591, 0.5637], ["Mg", 0.0757, 0.0941, 0.0145], ["Mg", 0.6562, 0.7386, 0.9821], ["O", 0.8325, 0.8778, 0.5085], ["O", 0.1142, 0.721, 0.4924], ["Mg", 0.0785, 0.4328, 0.0508], ["Si", 0.2075, 0.3852, 0.6591], ["Si", 0.8814, 0.3465, 0.1999], ["Si", 0.8188, 0.5276, 0.3938], ["Si", 0.6326, 0.0195, 0.985], ["Si", 0.4971, 0.6268, 0.1755], ["O", 0.0977, 0.908, 0.0207], ["O", 0.531, 0.5285, 0.0806]]}, "structure_after_r2scan": {"lattice_angstrom": [[11.769, -0.067, -0.294], [-0.067, 11.483, -0.257], [-0.294, -0.257, 11.198]], "sites_fractional": [["O", 0.5127, 0.0112, 0.553], ["Mg", 0.0522, 0.7868, 0.6448], ["O", 0.4875, 0.999, 0.9635], ["O", 0.957, 0.5108, 0.9539], ["Mg", 0.0481, 0.6864, 0.3178], ["O", 0.3611, 0.3064, 0.9379], ["Mg", 0.6974, 0.4654, 0.072], ["Si", 0.4034, 0.5209, 0.3902], ["O", 0.4305, 0.2231, 0.5006], ["Mg", 0.1626, 0.1079, 0.6823], ["O", 0.7475, 0.8666, 0.2816], ["O", 0.1164, 0.9423, 0.5859], ["O", 0.2992, 0.8449, 0.4753], ["Si", 0.2327, 0.6594, 0.1306], ["O", 0.567, 0.7948, 0.3981], ["O", 0.3394, 0.4271, 0.6771], ["O", 0.9115, 0.7323, 0.9378], ["O", 0.6514, 0.1132, 0.1015], ["Si", 0.1889, 0.8256, 0.9277], ["Si", 0.6043, 0.7876, 0.7199], ["O", 0.1719, 0.3816, 0.8171], ["O", 0.0052, 0.1498, 0.6917], ["O", 0.959, 0.8348, 0.305], ["O", 0.5051, 0.8751, 0.7715], ["O", 0.0629, 0.0709, 0.1833], ["Mg", 0.617, 0.6286, 0.4592], ["Si", 0.6084, 0.8458, 0.2785], ["O", 0.132, 0.4902, 0.6051], ["Mg", 0.6115, 0.0516, 0.7104], ["Mg", 0.0025, 0.2487, 0.5524], ["O", 0.6294, 0.3431, 0.6775], ["Si", 0.4442, 0.867, 0.9032], ["O", 0.8074, 0.0541, 0.691], ["Mg", 0.767, 0.3606, 0.5878], ["Si", 0.8122, 0.1652, 0.3667], ["O", 0.6774, 0.1347, 0.3406], ["O", 0.0177, 0.3809, 0.199], ["Mg", 0.4696, 0.4371, 0.9377], ["O", 0.8508, 0.2492, 0.8264], ["Si", 0.861, 0.907, 0.3689], ["O", 0.7677, 0.4998, 0.783], ["O", 0.5077, 0.5716, 0.3096], ["O", 0.051, 0.1939, 0.4026], ["Si", 0.8137, 0.9176, 0.6428], ["O", 0.6339, 0.3726, 0.9202], ["Si", 0.2253, 0.2812, 0.9044], ["O", 0.6857, 0.723, 0.8101], ["Mg", 0.8421, 0.6724, 0.7767], ["O", 0.4784, 0.502, 0.5124], ["Mg", 0.4016, 0.139, 0.881], ["Si", 0.5864, 0.1038, 0.2298], ["O", 0.3397, 0.4098, 0.3281], ["O", 0.3702, 0.6687, 0.1585], ["O", 0.7725, 0.6539, 0.3619], ["O", 0.2258, 0.2131, 0.2709], ["Si", 0.2132, 0.9573, 0.4933], ["Mg", 0.9715, 0.8813, 0.889], ["O", 0.3091, 0.8864, 0.8938], ["O", 0.6927, 0.8983, 0.0073], ["O", 0.1694, 0.7477, 0.2213], ["O", 0.3036, 0.6915, 0.6386], ["O", 0.9611, 0.6324, 0.664], ["Mg", 0.8123, 0.715, 0.2131], ["Si", 0.2523, 0.7083, 0.5081], ["O", 0.8562, 0.226, 0.2514], ["O", 0.4592, 0.1486, 0.7219], ["O", 0.8778, 0.0427, 0.3672], ["Si", 0.9063, 0.625, 0.0238], ["Si", 0.1223, 0.1297, 0.306], ["O", 0.7664, 0.6202, 0.0525], ["Mg", 0.7379, 0.2371, 0.9518], ["Mg", 0.4237, 0.5837, 0.6691], ["Mg", 0.4698, 0.85, 0.5182], ["O", 0.5436, 0.7102, 0.611], ["O", 0.8951, 0.8437, 0.7264], ["O", 0.5928, 0.7341, 0.1776], ["O", 0.4867, 0.7517, 0.9581], ["O", 0.954, 0.055, 0.8941], ["O", 0.1383, 0.2777, 0.0119], ["O", 0.4809, 0.1848, 0.2255], ["Mg", 0.3788, 0.2434, 0.3342], ["Si", 0.4237, 0.1123, 0.5822], ["O", 0.8173, 0.3467, 0.0681], ["Mg", 0.4729, 0.3561, 0.6058], ["Si", 0.6438, 0.4379, 0.7907], ["O", 0.9359, 0.4012, 0.639], ["O", 0.5286, 0.515, 0.7935], ["O", 0.1934, 0.5235, 0.1381], ["Si", 0.9073, 0.128, 0.7803], ["O", 0.8321, 0.2389, 0.4903], ["O", 0.1742, 0.2661, 0.6122], ["O", 0.1078, 0.8132, 0.8102], ["O", 0.6789, 0.8876, 0.6558], ["O", 0.9531, 0.5269, 0.4456], ["O", 0.3112, 0.6237, 0.4081], ["O", 0.7299, 0.4919, 0.4925], ["O", 0.5501, 0.964, 0.237], ["Mg", 0.097, 0.9023, 0.2], ["Mg", 0.1876, 0.3776, 0.2462], ["Mg", 0.9073, 0.4093, 0.8151], ["Si", 0.997, 0.5181, 0.5899], ["O", 0.9567, 0.6428, 0.1606], ["O", 0.8094, 0.4485, 0.2697], ["O", 0.1769, 0.0005, 0.36], ["O", 0.2118, 0.7036, 0.994], ["O", 0.2292, 0.1452, 0.8496], ["O", 0.6631, 0.094, 0.8774], ["O", 0.2933, 0.0578, 0.5689], ["Mg", 0.0856, 0.0989, 0.0151], ["Mg", 0.6508, 0.7357, 0.9822], ["O", 0.8428, 0.8798, 0.5075], ["O", 0.1163, 0.711, 0.4855], ["Mg", 0.0726, 0.435, 0.0472], ["Si", 0.2077, 0.39, 0.6734], ["Si", 0.8848, 0.3484, 0.198], ["Si", 0.8177, 0.5278, 0.3951], ["Si", 0.6312, 0.017, 0.989], ["Si", 0.4974, 0.6252, 0.1747], ["O", 0.1186, 0.9146, 0.0169], ["O", 0.5381, 0.5258, 0.081]]}, "run_times": ["r²SCAN and HSE06 on the channel's crystal in our DFT code (8 atoms): 26 s on 16 vCPUs (Intel Xeon).", "melt, quench and vibrations of the glass with PET-MAD, 6 runs (120 atoms): 3,242 to 4,259 s each on 4 vCPUs (AMD EPYC).", "r²SCAN relaxation of the glass in our DFT code, 6 runs (120 atoms): 161 to 710 s each on 16 vCPUs (Intel Xeon).", "levels of the glass in our DFT code, once with HSE06 and twice with dielectric-dependent PBE0, 6 runs (120 atoms): 285 to 844 s each on 16 vCPUs (AMD EPYC, Intel Xeon).", "melt and quench of the insulator on the channel with PET-MAD, 10 runs (239 atoms): 535 to 1,607 s each on 16 vCPUs (AMD EPYC, Intel Xeon).", "r²SCAN relaxation of the stack in our DFT code, 10 runs (239 atoms): 102 to 289 s each on 16 vCPUs (AMD EPYC, Intel Xeon)."]}